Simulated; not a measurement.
{"formula": "HfNb2Zn", "space_group": "P4/mmm", "property": "Bader charges", "method": {"name": "r²SCAN, with Bader's analysis of the density", "program": "our DFT code", "known_error": "In our tests on over 100 crystals, our DFT code's and VASP's mean charges of an element differed by 0.01 e in the median, and by about 0.3 e at most, in perchlorates, where our DFT code's match a calculation with all the electrons."}, "notes": ["A Bader charge is not an oxidation state: in a salt it's usually smaller, and in an alloy it also counts how the atoms share the space.", "Our own script averages the atoms' charges, and gives any maximum of the density on a bond between two like atoms of a non-metal or metalloid to those atoms.", "Electrons between the atoms, as in an electride, count as an atom's unless the density has a maximum there.", "The values leave out spin–orbit coupling."], "structure": {"cell": {"a": 3.976, "c": 4.524}, "sites": [["Hf", "1a", 0, 0, 0], ["Nb", "2e", 0, 0.5, 0.5], ["Zn", "1c", 0.5, 0.5, 0]], "relaxed_in": "r²SCAN", "starting_structure": "a calculated one from the Alexandria database"}, "values": {"mean_charges_e": {"Hf": 1.04, "Nb": -0.05, "Zn": -0.94}, "mean_basin_volumes_Å3": {"Hf": 15.7, "Nb": 19.0, "Zn": 17.8}}, "ground_state": {"method": "r²SCAN", "program": "our DFT code", "energy_above_hull_meV_per_atom": 81, "magnetic_order": "none"}, "run_times": {"this_property": ["Our DFT code, r²SCAN single point with Bader charges (4 atoms, 2,880 k-points): 41 s on 4 vCPUs (Intel Xeon)."]}}